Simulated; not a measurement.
{"formula": "MoCoP2", "space_group": "P6_3/mmc", "property": "Bader charges", "method": {"name": "r²SCAN, with Bader's analysis of the density", "program": "our DFT code", "known_error": "In our tests on over 100 crystals, our DFT code's and VASP's mean charges of an element differed by 0.01 e in the median, and by about 0.3 e at most, in perchlorates, where our DFT code's match a calculation with all the electrons."}, "notes": ["A Bader charge is not an oxidation state: in a salt it's usually smaller, and in an alloy it also counts how the atoms share the space.", "Our own script averages the atoms' charges, and gives any maximum of the density on a bond between two like atoms of a non-metal or metalloid to those atoms.", "Electrons between the atoms, as in an electride, count as an atom's unless the density has a maximum there."], "caution": "The crystal's structure or ground state is in some doubt; see the notes after the results.", "values": {"mean_charges_e": {"Mo": 0.86, "Co": 0.2, "P": -0.53}, "mean_basin_volumes_Å3": {"Mo": 13.7, "Co": 9.5, "P": 14.5}}, "structure": {"cell": {"a": 3.294, "c": 11.11}, "sites": [["Mo", "2b", 0, 0, 0.25], ["Co", "2a", 0, 0, 0], ["P", "4f", "1/3", "2/3", 0.1086]], "relaxed_in": "r²SCAN", "starting_structure": "a calculated one from the Materials Project"}, "ground_state": {"method": "r²SCAN", "program": "our DFT code", "energy_above_hull_meV_per_atom": 0, "magnetic_order": "none"}, "notes_on_the_results": {"notes": ["The remaining notes are on the crystal's structure and ground state.", "Learned potentials relaxed some other structures of this formula and put them higher, and DFT didn't calculate them, so one may still be lower."]}, "run_times": {"this_property": ["Our DFT code, r²SCAN single point with Bader charges (8 atoms, 1,125 k-points): 12 s on 4 vCPUs (AMD EPYC)."]}}